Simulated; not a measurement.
{"formula": "Pd8Au2Te", "space_group": "Immm", "property": "orbital make-up of the electronic states", "method": {"name": "r²SCAN, with Löwdin's projections of the states", "program": "our DFT code", "known_error": "In our tests on 61 crystals, our DFT code and VASP agreed within 0.05 eV on a centre and 1 point on a share nine times in ten, but another choice of orbitals often changes a share by 10 to 60% of itself, and typically moves a centre by 0.1 eV, or by 0.3 for an early metal's d and 0.7 for a metal's p."}, "notes": ["Our DFT code projects the states on free atoms' orbitals, made orthogonal by Löwdin's method, and our own script averages over energy, so counts and shares are approximate.", "A shell's centre is the mean energy of the middle 80% of its filled states, over all its element's atoms, and its marks are the means around their 10% and 90% points. Its count includes its share of the bonds, so a formally empty shell has one too.", "Energies are from the Fermi level, and states are counted down to −12 eV, or −17 for Te 5s and Te 5p. A shell may have gaps between its marks, so its centre is a mean and needn't be a level. Weight in a distant band can pull a mark far out, and the centre too.", "Densities of states are of both spins, and are converged to about 5%, except beside narrow peaks and in dips. Those at the Fermi level are averaged over about 0.1 eV, so beside a steep edge they take in its tail.", "The rest of the states lies in shells that aren't named, such as most elements' outer s, or in no orbital, as between the atoms. Most metals' empty p shells aren't projected on, so their neighbours' counts and shares take in part of that weight.", "These states are calculated without spin–orbit coupling, which would split Au 5d and Te 5p."], "values": {"filled_shells": {"Pd 4d": {"electrons_per_atom": 9.4, "centre_eV": -2.41, "lower_mark_eV": -4.7, "upper_mark_eV": -0.7}, "Au 5d": {"electrons_per_atom": 9.7, "centre_eV": -3.91, "lower_mark_eV": -5.1, "upper_mark_eV": -1.2}, "Te 5s": {"electrons_per_atom": 1.7, "centre_eV": -12.99, "lower_mark_eV": -13.4, "upper_mark_eV": -6.0}, "Te 5p": {"electrons_per_atom": 3.7, "centre_eV": -5.48, "lower_mark_eV": -6.6, "upper_mark_eV": -1.5}}, "states_at_the_fermi_level_per_eV_per_atom": 0.45, "mean_states_per_eV_per_atom_in_ranges_from_the_fermi_level": {"−1.5 to 0 eV": 1.57, "−0.3 to 0 eV": 0.67, "0 to 0.3 eV": 0.46, "0 to 1.5 eV": 0.35}, "shares_at_the_fermi_level_percent": {"Pd 4d": 65, "Te 5p": 9, "Au 5d": 8, "Te 5s": 1, "the rest": 16}, "states_at_the_fermi_level_per_eV_per_atom_of_its_element": {"Pd 4d": 0.4, "Au 5d": 0.19, "Te 5s": 0.072, "Te 5p": 0.46}}, "structure": {"cell": {"a": 4.665, "b": 5.707, "c": 13.844}, "sites": [["Pd", "4g", 0, 0.2515, 0], ["Pd", "4i", 0, 0, 0.178], ["Pd", "8l", 0, 0.2458, 0.3483], ["Au", "4j", 0.5, 0, 0.3256], ["Te", "2b", 0, 0.5, 0.5]], "relaxed_in": "r²SCAN", "starting_structure": "a calculated one from the Alexandria database"}, "ground_state": {"method": "r²SCAN", "program": "our DFT code", "energy_above_hull_meV_per_atom": 44, "magnetic_order": "none"}, "notes_on_the_results": {"notes": ["Within 1.5 eV of the Fermi level the density of states, per eV and atom and averaged over about 0.1 eV, is highest (2.62) at −1.00 eV. Within 1.5 eV of the Fermi level it is lowest (0.19) at +1.30 eV.", "The remaining notes are on the crystal's structure and ground state.", "Another structure of this formula, one from Alexandria in space group C2/m, lies 38 meV per atom below the crystal."]}, "run_times": {"this_property": ["Our DFT code, r²SCAN single point with density of states (11 atoms, 8×8×8 k-mesh, 15×15×15 k-mesh for the density of states): 55 s on 16 vCPUs (AMD EPYC)."]}}